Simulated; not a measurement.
{"formula": "AlSb", "space_group": "P6_3mc", "property": "point defect", "of": {"defect": "Si on Al's site"}, "method": {"name": "HSE06 supercell at one k-point, with the atoms held where r²SCAN+rVV10 left them after a search in PBEsol, and corrected for its size", "program": "VASP 6.6.1, with our DFT code for the band gap and the permittivities, and pydefect 0.10.1 for the correction"}, "notes": ["Charges from +1 to −3 were calculated, in a supercell of 48 atoms whose images lie 11.2 Å apart. There, at one mean-value k-point, away from Γ, VASP relaxed 21 defect structures with PBEsol, and then, with r²SCAN+rVV10, the best at each charge that the defect held. A relaxation stops, often at its first step in the second functional, once it is predicted to gain under 4 meV more in the first or 8 meV in the second, and that gain is counted. One that runs out of steps may have up to 50 meV left. The size correction (after Kumagai and Oba) uses a static permittivity of 11.1 to 11.7 by axis.", "Only the nearest neighbours are listed, so longer bonds may be left out.", "The remaining notes are on the crystal's structure and ground state.", "The gap in r²SCAN+rVV10 is typically 20 to 30% too narrow, by our tests.", "With spin–orbit coupling a gap in r²SCAN+rVV10 is usually too narrow, so it needn't be nearer the real one than the gap without."], "caution": "Some of these results are doubtful; see the notes after them.", "values": {"host_band_gap_eV": 1.64, "stable_charges": [1, 0, -1], "transition_levels": [{"charges": "+1/0", "above_valence_band_eV": null, "below_conduction_band_eV": null}, {"charges": "0/-1", "above_valence_band_eV": null, "below_conduction_band_eV": null}]}, "structure": {"cell": {"a": 4.339, "c": 7.156}, "sites": [["Al", "2b", "1/3", "2/3", 0], ["Sb", "2b", "1/3", "2/3", 0.3736]], "relaxed_in": "r²SCAN+rVV10", "starting_structure": "a calculated one from the Materials Project"}, "ground_state": {"method": "r²SCAN+rVV10", "program": "our DFT code", "energy_above_hull_meV_per_atom": 7, "magnetic_order": "none"}, "notes_on_the_results": {"notes": ["VASP then ran HSE06 on four of the defect's structures and on the perfect cell, with the atoms held. Those are the states that were stable in r²SCAN or might become so, and the hybrid hasn't tested any other charge. The valence-band top is the perfect cell's highest level, moved by r²SCAN's step from its k-point to the true top, and the gap of 1.6 eV is HSE06's by our DFT code. These values leave out spin–orbit coupling, which narrows the ground state's gap by 0.22 eV.", "A carrier that is widely spread in r²SCAN isn't shown to be localised in the hybrid. In so small a cell its exchange with itself and the size correction then make its level too deep, so that isn't settled.", "As the Fermi level rises through the gap, the defect's charge goes from +1 to 0, then −1. (+1/0) isn't settled, and came out 1.34 eV above the valence-band top and 0.30 eV below the conduction-band bottom. (0/−1) isn't settled, and came out 1.45 eV above the valence-band top and 0.19 eV below the conduction-band bottom.", "Counting from the valence-band top, the study from r²SCAN+rVV10's energies, in the same gap, has (+1/0) at 1.29 eV; (0/−1) at 1.32 eV.", "At a charge of +1, it has 4 Sb at 2.62 Å, where Al had 4 Sb at 2.67 Å. At a charge of 0, with one unpaired electron and 44% of the atoms' spin on one Si and one Sb, it has 4 Sb at 2.66 Å, where Al had 4 Sb at 2.67 Å. At a charge of −1, it has 3 Sb at 2.65 Å and 2 Al at 3.04 to 3.15 Å, where Al had 4 Sb at 2.67 Å (of which 1 Sb is now 4.13 Å away), and lies 1.8 Å off the site.", "The remaining notes are on the crystal's structure and ground state.", "The crystal lies 7 meV per atom above another structure of this formula, a measured one (COD 9008832) in space group F-43m."], "on_the_method": {"known_error": "Twenty donors' levels were 0.13 eV from measured ones on average, but the eight deeper than 0.1 eV were 0.3 off and the worst 1.2."}}, "run_times": {"this_property": ["Our DFT code, r²SCAN single point, 2 runs (4 atoms): 5 s (108 k-points) and 6 s (486 k-points) on 4 vCPUs (AMD EPYC).", "Our DFT code, r²SCAN single point with band energies, 3 runs (4 atoms): from 5 s (108 k-points, bands at 23 k-points) to 9 s (196 k-points, bands at 4 k-points) on 4 vCPUs, summing to 22 s.", "Our DFT code, HSE06 single point with band energies (4 atoms, 144 k-points, bands at 1 k-point): 10 s on 16 vCPUs (AMD EPYC).", "Our DFT code, r²SCAN DFPT Γ-point phonons, permittivity and Born charges with their ground state (4 atoms, 245 k-points, 600-point k-mesh for the density and further k-points of its own for the field's response): 1.9 min on 4 vCPUs (Intel Xeon).", "pydefect, finite-size charge corrections, 26 runs: 2 to 3 s each on 4 vCPUs, summing to 65 s.", "Its runs, timed or not, include those on the perfect crystal, and the semilocal search for the defect's structures."]}}